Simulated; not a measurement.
{"material": "amorphous SiO₂/largely crystalline HfO₂ with an oxide layer of V, at 3.6×10¹⁴ cations/cm²", "family": "thinner and thicker dipole layers between amorphous silica and largely crystalline hafnia", "design": {"dopant": "V", "codopant": null, "share": 50, "cations": 4}, "added_cations_1e14_per_cm2": {"V": 3.63}, "method": "Learned potentials made this structure. NEP89 quenched the two films, and PET-MAD relaxed them, and then, with every mass set to 25 u, melted the middle of the stack at 5000 K, held it at 3200 K for 4.5 ps, cooled it to 1400 K in 9 ps and then to 100 K, and relaxed it. r²SCAN at 500 eV (PAW, Γ point, dipole correction) then relaxed it for up to 12 steps, towards 0.12 eV/Å. Atoms tagged 0 stayed where the potentials put them, and those tagged 2 moved as one body. The undoped stacks' and crystalline oxides' values were calculated beforehand in the DFT code, with the same PAW files. A threshold shift is the vacuum step of a blank, which is the same stack with a layer of HfO₂, less this stack's. The blank's layer has as many cations as this one. What HSE06 adds to the blank is taken from a blank with eight. No cell was tested for whether bonds still join the silica to the hafnia.", "check_against_measurements": "At this dose the method failed its check. With La, Al and Y, mean shifts from the blank were 0.165 V off, where predicting no shift gives 0.166, though the three came out in the measured order. From the stack with no layer, which wasn't the check's zero, they were 0.05 V off. The measured values were interpolated or scaled from other doses, and the other elements and quantities are unchecked at this one. No measured shift was compared for V.", "limits": "There is no silicon channel, gate metal or fixed charge, and the layer was put at the interface by hand. The potentials have no explicit long-range electrostatics. PET-MAD's energies favour large dipoles more than r²SCAN's do, so it probably exaggerates differences between layers. The slab's free faces can set its gap. The melt's height is fixed by an assumed volume for each oxide, which the added thickness mostly repeats.", "note": "This is one small glass. Its step scatters from glass to glass by 0.6 to 1.2 V, depending on the layer, so only the mean of many is a prediction. A state's shares are as the DFT code divides it among the atoms, and another division would give other shares.", "zero_of_the_shifts": "The blank only adds HfO₂ to HfO₂, which should shift nothing, yet its vacuum step lies 0.21 ± 0.05 V from that of the stack with no layer, for an unknown cause. So the zero of these shifts is unsure by about that much, and those from the blank were mostly more negative than the measured ones. This layer's mean shift is negative from the blank and positive from the stack with no layer, so the calculation doesn't show which way it moves a threshold.", "threshold_shift_of_all_cells_V": {"mean": -0.183, "standard_error": 0.064, "cells": 127, "mean_from_the_stack_with_no_layer": 0.032}, "left_out_of_the_mean_because": "the gap was under 0.2 eV", "r2SCAN": {"vacuum_step_hafnia_less_silica_eV": -3.534, "slab_gap_eV": 0.034, "highest_filled_state_shares": {"O": 0.94, "Si": 0.05, "Hf": 0.0, "V": 0.01}, "lowest_empty_state_shares": {"O": 0.28, "Si": 0.01, "Hf": 0.03, "V": 0.68}, "threshold_shift_V": 2.137, "largest_force_left_eV_per_angstrom": 0.065, "dopants": {"V": {"effective_coordination_number": 3.9, "oxygen_bond_angstrom": 1.717, "share_of_its_oxygens_on_Si": 0.38, "share_of_its_oxygens_on_Hf": 0.62}}, "Si_O_Si_bridges": 44, "oxygens_on_one_Si": 8, "O_O_bonds": 0}, "structure_from_the_learned_potentials": {"cell_angstrom": [10.5, 10.5, 28.0], "elements": "O Si Si Si O O O Si O O O Si Si O Si O Si Si Si O Si O O Si O O O Si Si O O O O O Si O O Si O O Si O O O O Si O O Si O O O O Si O Si O O O Si Si O O Si O O O O O O O O O O O O O O O Hf O O O Hf O O O Hf O O Hf O Hf O O O O Hf O O O Hf O O Hf O O Hf Hf Hf O O O Hf O Hf O O O O O Hf Hf Hf Hf O O O Hf Hf O O Hf O O O Hf Hf Hf O Hf O O O O V V O O O O O O O O V V O", "tags": "00111100000110111001000110100110001110100111110011010100111110001101111012212111111212121221211121122221122121122121221212122111122212221121222111111111111111", "positions_angstrom": [[3.377, 3.662, 5.788], [4.443, 4.417, 6.772], [7.226, 6.712, 8.969], [6.011, 1.769, 13.674], [9.996, 8.28, 11.698], [4.052, 8.668, 10.343], [4.053, 10.207, 8.237], [3.452, 9.07, 7.234], [10.32, 10.194, 5.602], [0.429, 7.787, 6.885], [9.6, 4.135, 7.1], [7.388, 0.522, 9.012], [4.543, 10.104, 9.775], [0.727, 4.237, 5.145], [6.272, 6.623, 12.129], [0.758, 8.557, 13.801], [2.052, 0.834, 11.038], [1.226, 7.245, 8.234], [0.24, 4.218, 8.218], [4.742, 7.17, 12.275], [5.361, 7.169, 6.717], [0.87, 9.965, 8.057], [9.397, 2.346, 5.111], [1.03, 8.548, 12.187], [0.942, 1.157, 9.89], [4.699, 8.564, 6.33], [8.147, 3.695, 11.381], [9.644, 3.925, 5.513], [10.428, 0.563, 8.732], [3.608, 0.707, 10.559], [8.993, 0.152, 9.439], [4.219, 6.012, 6.65], [7.773, 5.666, 7.744], [6.551, 6.678, 5.725], [1.977, 3.587, 11.95], [5.988, 5.144, 12.9], [10.114, 3.68, 9.587], [0.819, 9.331, 6.557], [7.204, 7.561, 13.075], [2.749, 7.837, 8.072], [1.814, 3.294, 5.991], [7.191, 2.066, 9.584], [6.784, 3.881, 16.795], [6.291, 1.853, 12.091], [6.72, 6.37, 10.558], [3.646, 7.316, 11.084], [6.019, 4.172, 6.38], [0.948, 5.666, 8.33], [6.773, 2.88, 10.887], [5.442, 3.811, 10.563], [9.992, 1.498, 7.479], [1.602, 9.975, 11.78], [1.41, 1.772, 5.581], [4.067, 4.388, 9.862], [2.364, 9.515, 6.106], [7.235, 5.285, 6.235], [5.326, 3.942, 18.887], [2.705, 3.77, 10.51], [0.583, 7.779, 9.599], [9.631, 4.281, 11.005], [9.709, 7.405, 10.364], [4.112, 3.984, 8.297], [5.928, 7.349, 8.244], [10.37, 1.303, 5.897], [7.189, 0.282, 7.476], [0.402, 4.028, 12.021], [1.483, 3.366, 7.589], [8.482, 7.683, 9.337], [6.155, 10.258, 9.901], [9.519, 5.88, 10.858], [3.842, 5.991, 10.149], [8.346, 4.826, 5.118], [6.649, 9.488, 17.733], [3.446, 5.291, 21.071], [10.445, 0.04, 21.068], [8.521, 1.286, 19.143], [6.944, 7.818, 20.881], [2.916, 4.46, 13.029], [8.211, 9.699, 15.386], [3.396, 7.871, 18.829], [1.679, 6.641, 15.573], [1.831, 1.556, 19.126], [6.792, 6.375, 17.512], [10.446, 3.817, 22.457], [1.642, 9.053, 18.888], [8.694, 2.523, 22.828], [8.644, 3.837, 18.623], [1.695, 1.153, 21.351], [3.614, 1.273, 17.073], [5.194, 7.775, 22.837], [3.446, 3.815, 22.454], [4.001, 9.449, 17.872], [5.197, 1.152, 21.351], [4.636, 5.224, 15.274], [1.713, 6.484, 19.144], [8.935, 4.385, 15.538], [3.444, 2.564, 20.868], [8.49, 0.033, 17.232], [5.252, 1.406, 19.26], [1.699, 4.963, 22.888], [3.445, 0.037, 21.065], [8.695, 6.409, 21.368], [1.694, 2.523, 22.822], [8.175, 7.038, 15.621], [1.737, 5.458, 17.293], [8.696, 10.22, 22.885], [10.446, 5.293, 21.076], [7.05, 7.891, 18.824], [10.444, 9.072, 22.464], [2.026, 10.49, 17.521], [10.337, 6.284, 17.408], [5.195, 2.522, 22.823], [10.438, 2.568, 20.87], [8.558, 5.419, 17.34], [5.196, 4.962, 22.887], [10.44, 7.853, 18.71], [10.436, 7.82, 20.882], [8.693, 7.776, 22.843], [5.844, 8.498, 15.476], [6.944, 2.566, 20.869], [7.434, 2.36, 14.273], [8.695, 1.156, 21.354], [6.899, 2.602, 18.69], [5.198, 6.404, 21.365], [6.947, 3.815, 22.456], [3.544, 6.619, 17.301], [2.489, 9.464, 15.759], [0.719, 3.773, 17.603], [5.269, 10.383, 16.48], [3.445, 9.071, 22.46], [6.947, 5.291, 21.073], [1.696, 10.218, 22.882], [10.307, 2.384, 18.586], [5.194, 10.218, 22.883], [1.693, 7.776, 22.835], [8.697, 4.964, 22.889], [5.053, 5.29, 17.386], [3.658, 2.532, 18.701], [6.946, 9.07, 22.463], [0.188, 8.672, 16.655], [1.696, 6.406, 21.365], [6.946, 0.038, 21.068], [3.443, 7.816, 20.88], [8.68, 6.628, 19.232], [0.097, 0.593, 17.563], [4.557, 4.578, 13.742], [7.973, 3.037, 15.75], [5.186, 6.902, 19.269], [5.497, 0.523, 14.518], [4.875, 2.934, 14.006], [2.168, 7.429, 11.794], [8.869, 9.068, 18.64], [9.073, 2.041, 16.582], [6.731, 1.306, 16.993], [2.022, 1.99, 12.201], [1.276, 8.285, 15.414], [7.38, 8.232, 14.812], [3.292, 4.109, 17.48]]}, "structure_after_r2SCAN": {"cell_angstrom": [10.5, 10.5, 28.0], "elements": "O Si Si Si O O O Si O O O Si Si O Si O Si Si Si O Si O O Si O O O Si Si O O O O O Si O O Si O O Si O O O O Si O O Si O O O O Si O Si O O O Si Si O O Si O O O O O O O O O O O O O O O Hf O O O Hf O O O Hf O O Hf O Hf O O O O Hf O O O Hf O O Hf O O Hf Hf Hf O O O Hf O Hf O O O O O Hf Hf Hf Hf O O O Hf Hf O O Hf O O O Hf Hf Hf O Hf O O O O V V O O O O O O O O V V O", "tags": "00111100000110111001000110100110001110100111110011010100111110001101111012212111111212121221211121122221122121122121221212122111122212221121222111111111111111", "positions_angstrom": [[3.377, 3.662, 5.788], [4.443, 4.417, 6.772], [7.239, 6.701, 8.932], [6.22, 1.509, 13.457], [10.069, 8.207, 11.738], [4.176, 8.654, 10.327], [4.053, 10.207, 8.237], [3.452, 9.07, 7.234], [10.32, 10.194, 5.602], [0.429, 7.787, 6.885], [9.6, 4.135, 7.1], [7.445, 0.492, 8.917], [4.602, 10.109, 9.748], [0.727, 4.237, 5.145], [6.36, 6.467, 12.013], [1.055, 8.423, 13.725], [2.088, 0.804, 10.985], [1.226, 7.245, 8.234], [0.24, 4.218, 8.218], [4.886, 7.121, 12.224], [5.361, 7.169, 6.717], [0.87, 9.965, 8.057], [9.397, 2.346, 5.111], [1.143, 8.471, 12.077], [0.973, 1.165, 9.866], [4.699, 8.564, 6.33], [8.2, 3.63, 11.333], [9.644, 3.925, 5.513], [10.428, 0.563, 8.732], [3.655, 0.69, 10.552], [9.022, 0.153, 9.464], [4.219, 6.012, 6.65], [7.773, 5.666, 7.744], [6.551, 6.678, 5.725], [2.031, 3.52, 11.945], [6.082, 5.004, 12.781], [10.164, 3.658, 9.593], [0.819, 9.331, 6.557], [7.436, 7.342, 12.864], [2.749, 7.837, 8.072], [1.814, 3.294, 5.991], [7.261, 2.084, 9.401], [7.151, 3.569, 16.542], [6.426, 1.688, 11.882], [6.752, 6.21, 10.456], [3.784, 7.284, 11.03], [6.019, 4.172, 6.38], [0.948, 5.666, 8.33], [6.856, 2.814, 10.752], [5.481, 3.714, 10.528], [9.992, 1.498, 7.479], [1.647, 9.918, 11.682], [1.41, 1.772, 5.581], [4.12, 4.344, 9.855], [2.364, 9.515, 6.106], [7.235, 5.285, 6.235], [5.721, 3.559, 18.651], [2.752, 3.752, 10.516], [0.573, 7.778, 9.6], [9.686, 4.248, 11.008], [9.712, 7.38, 10.379], [4.112, 3.984, 8.297], [5.928, 7.349, 8.244], [10.37, 1.303, 5.897], [7.292, 0.142, 7.413], [0.466, 4.004, 12.028], [1.483, 3.366, 7.589], [8.466, 7.683, 9.387], [6.201, 10.294, 9.846], [9.554, 5.847, 10.86], [3.951, 5.949, 10.122], [8.346, 4.826, 5.118], [7.013, 9.186, 17.5], [3.845, 4.901, 20.769], [10.844, -0.35, 20.766], [8.905, 0.919, 18.863], [7.344, 7.428, 20.579], [3.05, 4.277, 13.046], [8.612, 9.37, 15.115], [3.771, 7.532, 18.556], [2.152, 6.268, 15.189], [2.207, 1.161, 18.828], [7.216, 6.044, 17.229], [10.845, 3.427, 22.155], [2.042, 8.728, 18.735], [9.093, 2.133, 22.526], [9.038, 3.497, 18.328], [2.094, 0.763, 21.049], [3.948, 0.907, 16.774], [5.594, 7.385, 22.534], [3.845, 3.425, 22.152], [4.376, 9.13, 17.68], [5.596, 0.762, 21.049], [4.944, 4.93, 15.175], [2.081, 6.113, 18.848], [9.283, 4.033, 15.225], [3.843, 2.174, 20.565], [8.824, -0.278, 16.923], [5.644, 1.026, 18.964], [2.098, 4.573, 22.586], [3.844, -0.353, 20.763], [9.094, 6.019, 21.066], [2.094, 2.133, 22.52], [8.563, 6.697, 15.316], [2.131, 5.111, 16.955], [9.095, 9.83, 22.583], [10.845, 4.903, 20.773], [7.472, 7.554, 18.514], [10.844, 8.682, 22.161], [2.363, 10.066, 17.231], [10.742, 5.974, 17.05], [5.594, 2.132, 22.521], [10.837, 2.178, 20.568], [8.965, 5.075, 17.007], [5.595, 4.572, 22.584], [10.87, 7.486, 18.42], [10.836, 7.429, 20.58], [9.092, 7.386, 22.541], [6.228, 8.153, 15.279], [7.343, 2.176, 20.566], [7.696, 2.014, 14.021], [9.094, 0.766, 21.051], [7.287, 2.252, 18.389], [5.597, 6.014, 21.062], [7.346, 3.425, 22.154], [3.899, 6.3, 17.039], [3.156, 9.092, 15.43], [1.095, 3.428, 17.279], [5.582, 10.035, 16.2], [3.845, 8.681, 22.158], [7.346, 4.901, 20.771], [2.096, 9.828, 22.58], [10.68, 2.031, 18.245], [5.593, 9.828, 22.581], [2.092, 7.386, 22.533], [9.096, 4.574, 22.587], [5.444, 4.98, 17.22], [4.032, 2.134, 18.397], [7.345, 8.68, 22.16], [0.982, 8.369, 16.504], [2.095, 6.015, 21.063], [7.345, -0.352, 20.766], [3.842, 7.426, 20.578], [9.105, 6.277, 18.943], [0.459, 0.243, 17.241], [4.737, 4.31, 13.647], [8.292, 2.7, 15.467], [5.575, 6.506, 18.962], [5.775, 0.206, 14.26], [5.109, 2.659, 13.882], [2.288, 7.368, 11.691], [9.285, 8.666, 18.206], [9.406, 1.718, 16.341], [7.057, 0.988, 16.686], [2.039, 1.924, 12.18], [1.904, 7.946, 15.121], [7.743, 7.915, 14.567], [3.668, 3.79, 17.308]]}, "run_times": ["melt and quench of 2 cells with the learned potential PET-MAD, 64 runs (158 atoms): 4,164 to 5,514 s each on 4 vCPUs (AMD EPYC).", "r²SCAN relaxation, 128 runs (158 atoms): 107 to 878 s each on 16 vCPUs (AMD EPYC, Intel Xeon).", "HSE06 single point, 4 runs (158 atoms): 490 to 1,251 s each on 16 vCPUs (AMD EPYC, Intel Xeon)."]}